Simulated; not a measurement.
{"formula": "SrAg2Ga3", "space_group": "Cmcm", "property": "plasma frequency and Fermi velocity", "method": {"name": "r²SCAN", "program": "The DFT code and BoltzTraP2 26.3.1", "known_error": "In our tests on 28 metals, its plasma frequencies missed the measured ones by 13% in the median and were mostly too high, most of all in the magnets Fe and FeSn, at 1.7 and 2.6 times the measured."}, "notes": ["BoltzTraP2 interpolated the bands from 155 irreducible k-points. The sums over the Fermi surface are at 300 K, without spin–orbit coupling. The plasma frequency is Drude's, unscreened. All electrons are taken to have one mean free path λ, which isn't calculated. Correlations that make electrons heavier are left out."], "structure": {"cell": {"a": 10.439, "b": 8.681, "c": 5.548}, "sites": [["Sr", "4c", 0, 0.1811, 0.25], ["Ag", "8e", 0.278, 0, 0], ["Ga", "4c", 0, 0.5714, 0.25], ["Ga", "8g", 0.1787, 0.7731, 0.25]], "relaxed_in": "r²SCAN", "starting_structure": "a calculated one from the Alexandria database"}, "values": {"plasma_frequency_eV": 2.98, "rms_fermi_velocity_1e5_m_per_s": 5.67, "resistivity_times_mean_free_path_1e-16_ohm_m2": 35.0, "lowest_plasma_frequency_eV": 2.15, "highest_plasma_frequency_eV": 3.56, "resistivity_times_mean_free_path_along_best_axis_1e-16_ohm_m2": 27.2, "resistivity_times_mean_free_path_along_worst_axis_1e-16_ohm_m2": 55.5}, "ground_state": {"method": "r²SCAN", "program": "dft", "energy_above_hull_meV_per_atom": 85, "magnetic_order": "none"}, "notes_on_the_results": {"notes": ["The plasma frequency is 3.56 eV along b, 3.05 along c and 2.15 along a, with a root mean square of 2.98. On their own k-mesh, these sums have 0.22 states per eV and atom at the Fermi level.", "The resistivity times λ is 27.2 × 10⁻¹⁶ Ω m² along b, 32.3 along c and 55.5 along a, with a harmonic mean of 35.0."]}, "run_times": {"this_property": ["r²SCAN single point with band energies, 3 runs (12 atoms, 180 k-points): from 10 s (bands at 155 k-points) to 20 s (bands at 320 k-points) on 16 vCPUs, summing to 44 s.", "BoltzTraP2, band interpolation and Boltzmann transport, 2 runs (12 atoms): 3 s (6 bands, 155 irreducible k-points) and 4 s (5 bands, 58 irreducible k-points) on 4 vCPUs (AMD EPYC).", "Together these used 12 vCPU-minutes."]}}